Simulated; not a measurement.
{"formula": "Na4AgAuAs2", "space_group": "C2/m", "property": "refractive index and optical absorption", "method": {"name": "r²SCAN by independent particles, moved to HSE06's gap, without excitons, local fields, phonons or spin–orbit coupling", "program": "dft", "known_error": "In our tests on 54 crystals with direct gaps over 1.2 eV, it missed the refractive index measured below the gap by 3% on average, while Abbe numbers were about a quarter too high, and absorption near the edge was often only half the measured."}, "notes": ["If p, d or f levels of Au form a band edge, spin–orbit coupling mixes them, which can brighten a weak or forbidden transition, though not one that parity forbids, and can shrink the spread between polarisations.", "The onsets share the error of HSE06's gap. In our tests on 80 compounds of Cu or Ag, HSE06 missed the measured gap by 0.35 eV on average, and was usually too narrow.", "Coordinates of k are in the reciprocal axes of the conventional cell.", "The remaining notes are on the crystal's structure and ground state.", "With spin–orbit coupling a gap in r²SCAN is usually too narrow, so it needn't be nearer the real one than the gap without."], "caution": "Some of these results are doubtful; see the notes after them.", "values": {"refractive_index_at_long_wavelengths": 3.24, "electronic_permittivity": 10.7, "refractive_index_at_589_nm": 3.2, "refractive_index_at_589_nm_by_polarisation": {"perpendicular to the ab plane": 2.27, "along b": 3.08, "along a": 4.25}, "birefringence_at_long_wavelengths": 1.131, "birefringence_at_589_nm": 1.975, "abbe_number": null, "onset_of_direct_absorption_at_1_per_μm_eV": 1.27, "onset_above_band_gap_eV": 0.25, "onset_of_direct_absorption_at_10_per_μm_eV": 1.5, "direct_absorption_at_589_nm_per_μm": 25, "efficiency_of_an_ideal_solar_cell_0.5_μm_thick_by_direct_absorption_percent": 27.5}, "structure": {"cell": {"a": 7.264, "b": 8.777, "c": 5.657, "beta": 91.06}, "sites": [["Na", "8j", 0.1487, 0.3221, 0.7447], ["Ag", "2a", 0, 0, 0], ["Au", "2c", 0, 0, 0.5], ["As", "4i", 0.2883, 0, 0.7518]], "relaxed_in": "r²SCAN", "starting_structure": "a calculated one from the Open Quantum Materials Database"}, "ground_state": {"method": "r²SCAN", "program": "dft", "energy_above_hull_meV_per_atom": 0, "magnetic_order": "none"}, "notes_on_the_results": {"notes": ["Every transition is moved up by 0.20 eV, which makes the least direct gap 1.03 eV, as in HSE06. That is also its band gap.", "The transition across r²SCAN's least direct gap, at the zone-boundary point k = (0, 1, 0), is weak: its Kane energy 2|p|²/m is 0.80 eV, as a mean over polarisations. The first transition at that point whose mean Kane energy is 1 eV or more lies 0.39 eV higher.", "Some polarisation reaches 1 per μm at 1.05 eV, and at 1.69 eV all of them do, a spread of 0.63 eV. The first polarisation lies along b and the last at 3° from a, 90° apart.", "Up to 8 eV, the mean ε₂, smoothed by 0.1 eV, has peaks of 12 at 1.7 eV and 13 at 3.1 eV.", "Light of 589 nm lies above the direct gap, so the index there is the real part of a complex one, which we haven't tested and which can change fast with the wavelength. The mean index rises by 0.1885 from 656 to 486 nm, for an Abbe number of 11.7, which doesn't count, since the crystal absorbs at or near those wavelengths.", "The mean indices, the absorption, its onsets and the efficiency are from n and k averaged over the three principal polarisations, whose permittivities are the eigenvalues of the complex tensor. The electronic permittivity is the mean of those eigenvalues in the static limit, and so needn't be the mean index squared. At 589 nm the three polarisations have indices of 2.28, 3.08 and 4.24, and coefficients 4πk/λ of 51, 6.6 and 18 per μm. The onsets that are given for single polarisations are for linear ones, which needn't be these. Where the polarisations differ much, a real film or powder can be far from their mean, depending on its grains' size and orientation. Strong transitions at lower photon energies push at least one polarisation's ε₁ near or below zero there. Local fields and those transitions' lifetimes would move and weaken that resonance, so the values at this wavelength are only rough.", "Sunlight (AM1.5G) offers 46.9 mA/cm² above the band gap of 1.03 eV, of which a film 500 nm thick on a mirror, with no reflection at its front, absorbs 40.9. With only the radiative loss of a perfect absorber with that gap, a film's efficiency would be 27.5%.", "Spin–orbit coupling, which is left out, narrows the least direct gap by 0.06 eV, and may move the onsets by as much.", "The remaining notes are on the crystal's structure and ground state.", "At its size, the gap in r²SCAN is typically 20 to 40% too narrow, by our tests, and can be under half the real one."]}, "run_times": {"this_property": ["HSE06 single point with band energies (8 atoms, 90 k-points, bands at 6 k-points): 17 s on 16 vCPUs (AMD EPYC).", "r²SCAN single point with independent-particle optics (8 atoms, 180 k-points, 45-point k-mesh for the optics, 87 bands, k·p interpolation between the k-points): 78 s on 4 vCPUs (Intel Xeon).", "r²SCAN single point with independent-particle optics (8 atoms, 180 k-points, 1 k-point for the optics, 13 empty bands): 29 s on 4 vCPUs (Intel Xeon).", "Together these used 12 vCPU-minutes."]}}